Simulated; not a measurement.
{"formula": "CH5NaO6P2", "space_group": "P2_1/c", "property": "refractive index and optical absorption", "method": {"name": "r²SCAN+rVV10 by independent particles, moved to HSE06's gap, without excitons, local fields, phonons or spin–orbit coupling", "program": "dft", "known_error": "In our tests on 54 crystals with direct gaps over 1.2 eV, it missed the refractive index measured below the gap by 3% on average, while Abbe numbers were about a quarter too high, and absorption near the edge was often only half the measured."}, "notes": ["The onsets share the error of HSE06's gap. In our tests on 19 crystals other than halides to which it gave over 6 eV, HSE06 missed the measured gap, mostly an edge of absorption, by 0.65 eV on average, and was usually too narrow.", "The remaining notes are on the crystal's structure and ground state.", "The gap in r²SCAN+rVV10 is typically 20 to 30% too narrow, by our tests."], "structure": {"cell": {"a": 7.931, "b": 8.024, "c": 11.272, "beta": 123.01}, "sites": [["Na", "2a", 0, 0, 0], ["Na", "2d", 0.5, 0, 0.5], ["H", "4e", 0.0805, 0.2034, 0.352], ["H", "4e", 0.1754, 0.023, 0.5948], ["H", "4e", 0.2768, 0.7364, 0.5036], ["H", "4e", 0.2807, -0.0295, 0.7742], ["H", "4e", 0.3882, 0.544, 0.739], ["C", "4e", 0.213, 0.0721, 0.697], ["P", "4e", 0.0205, 0.6238, 0.8225], ["P", "4e", 0.4035, 0.2298, 0.7453], ["O", "4e", 0.0233, 0.1784, 0.825], ["O", "4e", 0.1154, 0.7277, 0.4279], ["O", "4e", 0.1556, 0.0262, 0.3748], ["O", "4e", 0.308, 0.1155, 0.1583], ["O", "4e", 0.4556, 0.6495, 0.7979], ["O", "4e", 0.478, 0.7442, 0.0957]], "relaxed_in": "r²SCAN+rVV10", "starting_structure": "a measured one from the Crystallography Open Database"}, "values": {"refractive_index_at_long_wavelengths": 1.56, "electronic_permittivity": 2.44, "refractive_index_at_589_nm": 1.57, "refractive_index_at_589_nm_by_polarisation": {"at 14° from c": 1.55, "along b": 1.59, "at 47° from a": 1.59}, "birefringence_at_long_wavelengths": 0.042, "birefringence_at_589_nm": 0.044, "abbe_number": 77, "onset_of_direct_absorption_at_1_per_μm_eV": 8.16, "onset_above_band_gap_eV": 0.37, "onset_of_direct_absorption_at_10_per_μm_eV": 9.05, "direct_absorption_at_589_nm_per_μm": 0, "efficiency_of_an_ideal_solar_cell_0.5_μm_thick_by_direct_absorption_percent": 0.0}, "ground_state": {"method": "r²SCAN+rVV10", "program": "dft", "energy_above_hull_meV_per_atom": 30, "magnetic_order": "none"}, "notes_on_the_results": {"notes": ["Every transition is moved up by 1.24 eV, which makes the least direct gap 7.80 eV, as in HSE06. That is also its band gap, to within 0.02 eV.", "The transition across r²SCAN+rVV10's least direct gap, at Γ, is forbidden or nearly so: its Kane energy 2|p|²/m is under 0.01 eV. The first transition at that point whose mean Kane energy is 1 eV or more lies 0.31 eV higher.", "Direct absorption that is under 1 per μm, but can still matter in a thick piece, begins at the least direct gap of 7.80 eV.", "Some polarisation reaches 1 per μm at 8.11 eV, and at 8.43 eV all of them do, a spread of 0.32 eV. The first polarisation lies at 12° from a and the last at 20° from c, 89° apart.", "Up to 15 eV, the mean ε₂, smoothed by 0.1 eV, has a peak of 3.0 at 12.0 eV."]}, "run_times": {"this_property": ["HSE06 single point with band energies, 2 runs (60 atoms, 12 k-points): 24 s (bands at 1 k-point) and 34 s (bands at 6 k-points) on 16 vCPUs (AMD EPYC).", "r²SCAN+rVV10 single point with independent-particle optics (60 atoms, 30 k-points, 291 bands, k·p interpolation between the k-points): 47 s on 16 vCPUs (AMD EPYC).", "r²SCAN+rVV10 single point with independent-particle optics (60 atoms, 30 k-points, 1 k-point for the optics, 113 empty bands): 29 s on 16 vCPUs (AMD EPYC).", "Together these used 36 vCPU-minutes."]}}